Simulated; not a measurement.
{"film": "amorphous In–Ga oxide (In:Ga = 1:1)", "defect": "an oxygen vacancy", "method": "Plane-wave PAW DFT in VASP 6.6.1, with the potentials In_d, Ga_d_GW, Zn, O and H, at 450 eV, in a periodic amorphous cell of about 72 metal atoms, made self-consistent at the one k-point (¼, ¼, ¼). Each run begins with a rough one in PBEsol, which in a charged cell gives a BRMIX warning, as it starts from neutral atoms. Every run is a single point at a structure that r²SCAN relaxed in our DFT code, in a cell that a learned potential had quenched. A defect's structure is a minimum from a search about one site. It needn't be the lowest there, nor its charge the stable one. The cell has one defect for about 100 O, and a uniform background cancels any charge. Its O are matched to the perfect film's by the least movement, which also names any vacant site, and a distance from the defect is from the nearest of that site and its H. The O K edge is the absorption of X-rays by one O's 1s electron, in the dipole approximation, as the mean of three polarisations. The cell is made self-consistent, without spin, with a whole 1s electron or half of one taken from that O and from the cell, in the meta-GGA r²SCAN or LAK. With that density held, the empty levels are found at four special k-points. A line's energy is its level, plus the cost in total energy of the whole hole in the same functional, plus one constant for each method, which puts crystalline ZnO's highest peak at 537.6 eV, the median of seven published spectra, which span 1.1 eV. Lines are Gaussians, 1 eV wide at half height, and there are no vibrations or excitations of a second electron. Everything is for 528 to 548 eV. The edge is where the cross-section first reaches 0.25 Mb, the mean energy is weighted by it, and a peak is a maximum that stands out by 3% of the highest. An initial-state shift is the depth of r²SCAN's 1s level with no hole, less the mean in the perfect cell. For that, the levels of the half of the atoms that lie furthest from the defect are aligned with the perfect cell's. The O is the hydroxyl's, or at a vacancy the one within 4 Å whose level the vacancy changes most, up or down. It's compared with the O at the same site of the perfect film. A film's spectrum would be the mean over all its O. The initial-state shifts aren't corrected for the charged defect's periodic images or background. In, Ga and Zn count as bonded to O within 2.65, 2.35 and 2.5 Å, and to H within 2.45, 2.2 and 2.25, and H to O within 1.3.", "film's_making": "The film is modelled by 8 cubic, periodic and stoichiometric cells of 180 atoms, with no surface and no hydrogen of their own. A learned potential cooled each from a melt, at 10 K/ps from 1,900 to 700 K, at no pressure. r²SCAN relaxed the cells to zero pressure, though a cube keeps a shear stress of about 1 GPa, and aged them: it put a vacancy (neutral, and +2) or a proton at each O, or a hydride beside each metal atom, relaxed, undid that and relaxed again, and kept any form that was over 0.04 eV lower with no O–O or metal–metal bond. A wider search can still find lower ones. A sputtered or ALD film isn't made so, and its structure may differ.", "known_errors": "At three sites in r²SCAN with a whole hole, a 3×3×3 mesh in place of the four k-points changed the cross-section by 1% on average, and moved the edge and peaks by at most 0.1 eV, though a faint peak can come or go. No larger cell was tried, and no second code has repeated a spectrum.", "lab_check": "Six measured peaks of crystalline β-Ga₂O₃, In₂O₃ and Mg(OH)₂ were compared with our nearest ones. On the scale that we had fixed beforehand, from the highest peaks of ZnO and MgO, r²SCAN's with a whole hole were 1.0 eV off on average, or 30% of the peaks' spacing, which misses our bar of 15%. That matched different peaks of MgO, so after seeing the spectra we set the scale here on ZnO alone. On it the miss is 0.5 eV (15%) with a whole hole in either functional, which is no fresh test. Half a hole does as well on the oxides, but gives no separate first peak in the hydroxide. The heights weren't checked, and we found no measured spectrum of a film like these or of a defect.", "series": "O K edges: oxygen vacancies in amorphous In–Ga oxide (In:Ga = 1:1)", "cell": {"name": "cell 1, site 124", "atoms_with_no_defect": "In36 Ga36 O108", "side_Å": 13.14, "film's_density_g/cm³": 6.02}, "charge": "+2", "metals_about_the_vacant_site_in_the_perfect_film": "In2Ga", "atoms_within_4_Å_of_the_defect_or_described_below,_by_their_numbers_in_this_cell,_xyz_in_Å": "the vacant site: 0.00 0.00 0.00; O 81: 0.68 1.43 -1.19; In 29: 2.08 0.22 -0.29; O 97: 1.39 -0.94 1.30; In 17: -0.02 -0.42 2.68; O 127: -1.14 1.26 2.29; Ga 36: -0.91 2.37 -1.60; Ga 51: -2.02 -0.88 -2.11; O 153: -1.96 0.95 -2.26; Ga 48: -1.39 -2.80 0.49; O 94: 0.20 -3.19 -0.27; O 131: -2.54 -1.88 -0.62; O 165: -1.25 -2.07 2.21; Ga 59: 1.77 -2.71 0.57; O 108: 2.74 -1.72 -0.77; O 146: -0.41 -1.45 -2.96; O 147: -1.69 3.13 -0.10; Ga 70: -1.10 2.99 1.61; O 164: -3.47 0.14 0.90; O 174: 2.41 1.81 2.41; Ga 49: 1.86 2.51 -2.37; O 145: 3.22 1.34 -1.83", "about_this_form": ["A wider search in r²SCAN has since found a lower form at this site and charge.", "The perfect film here is a lower form of the cell, to which the search for this defect led.", "The film doesn't go back once this defect is undone, so its changes include a lasting rearrangement."], "O": "atom 174", "is": "the most changed O within 4 Å", "neighbours_(and_how_many_O_each_metal_has)": "Ga at 1.84 Å (4 O), Ga at 1.88 Å (5 O), In at 2.24 Å (5 O)", "from_the_defect_Å": 3.86, "in_the_perfect_film": "Ga at 1.89 Å (4 O), Ga at 1.91 Å (4 O), In at 2.40 Å (5 O)", "moved_from_there_Å": 0.41, "initial-state_shift_in_r²SCAN_eV": -0.13, "of_which_the_change_from_the_perfect_film_eV": -0.51, "absorption_in_the_perfect_film": {"cross-section_in_Mb_at_every_0.5_eV_from_528_eV": {"r²SCAN, whole hole": "0.00 0.00 0.00 0.00 0.00 0.00 0.01 0.04 0.17 0.47 0.79 1.00 1.02 0.94 0.94 0.81 0.71 0.76 0.81 0.72 0.69 0.77 0.83 0.82 0.71 0.56 0.43 0.39 0.37 0.32 0.29 0.27 0.26 0.27 0.31 0.34 0.35 0.35 0.37 0.40 0.39", "r²SCAN, half a hole": "0.00 0.00 0.00 0.00 0.00 0.01 0.03 0.10 0.26 0.47 0.67 0.80 0.93 1.03 0.99 0.86 0.85 0.96 0.92 0.79 0.82 0.92 1.02 1.04 0.96 0.78 0.65 0.58 0.52 0.45 0.38 0.32 0.30 0.33 0.36 0.37 0.36 0.39 0.44 0.45 0.44", "LAK, whole hole": "0.00 0.00 0.00 0.00 0.00 0.00 0.01 0.05 0.19 0.50 0.80 0.99 0.97 0.88 0.91 0.81 0.71 0.73 0.75 0.67 0.65 0.72 0.79 0.80 0.70 0.55 0.43 0.39 0.36 0.32 0.29 0.27 0.25 0.26 0.31 0.34 0.34 0.34 0.36 0.39 0.39"}, "peaks_in_eV_(and_Mb)": {"r²SCAN, whole hole": "533.8 (1.04), 536.9 (0.81), 539.2 (0.84)", "r²SCAN, half a hole": "534.6 (1.04), 536.6 (0.97), 539.3 (1.04)", "LAK, whole hole": "533.7 (1.01), 536.9 (0.75), 539.3 (0.81)"}, "edge_eV": {"r²SCAN, whole hole": 532.16, "r²SCAN, half a hole": 531.98, "LAK, whole hole": 532.11}, "mean_energy_eV": {"r²SCAN, whole hole": 538.46, "r²SCAN, half a hole": 538.73, "LAK, whole hole": 538.46}}, "absorption_with_the_defect": {"cross-section_in_Mb_at_every_0.5_eV_from_528_eV": {"r²SCAN, whole hole": "0.00 0.00 0.00 0.00 0.00 0.00 0.02 0.06 0.17 0.36 0.58 0.76 0.90 1.02 1.03 0.83 0.68 0.64 0.63 0.74 0.85 0.85 0.83 0.85 0.82 0.66 0.51 0.47 0.42 0.37 0.35 0.35 0.38 0.38 0.35 0.32 0.32 0.35 0.36 0.37 0.37", "r²SCAN, half a hole": "0.00 0.00 0.00 0.00 0.00 0.02 0.05 0.11 0.21 0.34 0.47 0.57 0.76 1.03 1.08 0.88 0.76 0.71 0.70 0.80 0.89 0.96 1.02 1.12 1.13 0.90 0.74 0.66 0.57 0.50 0.46 0.47 0.47 0.43 0.39 0.39 0.41 0.42 0.42 0.42 0.42", "LAK, whole hole": "0.00 0.00 0.00 0.00 0.00 0.00 0.02 0.07 0.18 0.38 0.59 0.77 0.88 0.99 1.00 0.80 0.64 0.61 0.61 0.71 0.80 0.80 0.79 0.81 0.79 0.66 0.51 0.46 0.42 0.38 0.36 0.35 0.37 0.37 0.35 0.32 0.32 0.34 0.35 0.36 0.37"}, "peaks_in_eV_(and_Mb)": {"r²SCAN, whole hole": "534.8 (1.06), 538.2 (0.86), 544.2 (0.38)", "r²SCAN, half a hole": "534.8 (1.10), 539.8 (1.16)", "LAK, whole hole": "534.8 (1.03), 539.6 (0.81)"}, "edge_eV": {"r²SCAN, whole hole": 532.24, "r²SCAN, half a hole": 532.16, "LAK, whole hole": 532.19}, "mean_energy_eV": {"r²SCAN, whole hole": 538.77, "r²SCAN, half a hole": 539.16, "LAK, whole hole": 538.77}}, "change_from_the_perfect_film_eV": {"edge": {"r²SCAN, whole hole": 0.08, "r²SCAN, half a hole": 0.18, "LAK, whole hole": 0.08}, "mean energy": {"r²SCAN, whole hole": 0.31, "r²SCAN, half a hole": 0.42, "LAK, whole hole": 0.31}}, "run_times": ["r²SCAN ground state, with core levels and field gradients, in VASP, 2 runs (179 to 180 atoms): 774 to 970 s each on 16 vCPUs (AMD EPYC).", "r²SCAN single point with a core hole, and its absorption at that density, in VASP, 2 runs (179 to 180 atoms): 1,572 to 2,683 s each on 16 vCPUs (AMD EPYC).", "r²SCAN single point with half a core hole, and its absorption at that density, in VASP, 2 runs (179 to 180 atoms): 2,322 to 2,824 s each on 16 vCPUs (AMD EPYC).", "LAK single point with a core hole, and its absorption at that density, in VASP, 2 runs (179 to 180 atoms): 1,724 to 2,456 s each on 16 vCPUs (AMD EPYC, Intel Xeon).", "LAK ground state, with core levels and field gradients, in VASP, 2 runs (179 to 180 atoms): 882 to 1,045 s each on 16 vCPUs (AMD EPYC)."]}